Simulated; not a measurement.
{"formula": "CaBr2", "space_group": "P4_2/mnm", "property": "dielectric response", "method": {"name": "r²SCAN perturbation theory for the field, and r²SCAN+rVV10 finite displacements for the vibrations, at 0 K", "program": "dft", "known_error": "In our tests against measurements, in r²SCAN, electronic permittivities of main-group and closed-shell compounds were typically 4% too high (65 crystals)."}, "notes": ["The indices and the reflectance, at normal incidence, hold well below the gap and above the vibrations, and the polarisability is by Clausius and Mossotti's relation. A single permittivity is a mean over directions, and the single index and the reflectance follow from the mean electronic permittivity. The principal indices are listed lowest first, and the birefringence is their spread.", "Tensors have x along a and y in the plane of a and b, and a Born tensor is that of the atom at its site's listed position, with a row for each direction of the field.", "The listed frequencies are harmonic, at Γ and transverse, with each degenerate set given once, and a negative one is imaginary. Stability away from Γ wasn't calculated.", "The remaining notes are on the crystal's structure and ground state.", "A measured crystal that otherwise matches it is reported with a distortion to a lower symmetry, which the calculated one lacks.", "A real form can lie above another if it is made at high pressure or temperature. DFT can also misrank two forms, as r²SCAN puts rutile above anatase, and hcp Co above bcc.", "The gap of a halide in r²SCAN+rVV10 is typically 25 to 35% too narrow, by our tests."], "caution": "The crystal's structure or ground state is in some doubt; see the notes after the results.", "values": {"static_permittivity": null, "electronic_permittivity": 3.01, "ionic_permittivity": null, "refractive_index": 1.73, "principal_refractive_indices": [1.726, 1.726, 1.75], "birefringence": 0.025, "reflectance_below_the_gap": 0.072, "electronic_polarisability_Å3_per_formula_unit": 9.48, "static_permittivity_tensor": null, "electronic_permittivity_tensor": [[2.98, 0, 0], [0, 2.98, 0], [0, 0, 3.06]], "born_charges_e": [{"site": "Ca", "mean": 2.39, "tensor": [[2.31, 0.2, 0], [0.2, 2.31, 0], [0, 0, 2.54]]}, {"site": "Br", "mean": -1.19, "tensor": [[-1.16, -0.58, 0], [-0.58, -1.16, 0], [0, 0, -1.27]]}], "infrared_active_frequencies_cm-1": [55, 190, 191, 212], "permittivity_that_each_adds": null, "other_optical_frequencies_cm-1": [-21, 54, 63, 101, 136, 162, 191], "highest_polar_longitudinal_frequency_cm-1": 263}, "structure": {"cell": {"a": 6.761, "c": 4.334}, "sites": [["Ca", "2a", 0, 0, 0], ["Br", "4f", 0.3013, 0.3013, 0]], "relaxed_in": "r²SCAN+rVV10", "starting_structure": "a calculated one from the Materials Project"}, "ground_state": {"method": "r²SCAN+rVV10", "program": "dft", "energy_above_hull_meV_per_atom": 12, "magnetic_order": "none"}, "notes_on_the_results": {"notes": ["The static permittivity is too unsure to count as a result. A vibration at Γ is imaginary, at 21i cm⁻¹, so in r²SCAN+rVV10 the crystal would distort, unless zero-point motion or heat holds it. The ions' response holds only at a minimum. Moving the atoms along the vibration at 21i cm⁻¹ would lower the space group to Pnnm. As calculated, the static permittivity would be 7.24 in the plane of a and b and 5.81 along c, with a mean of 6.76.", "The lowest optical vibration's kinetic energy is 100% Br, and the highest one's 95% Ca.", "The structure's symmetry forbids piezoelectricity.", "The remaining notes are on the crystal's structure and ground state.", "The crystal lies 12 meV per atom above another structure of this formula, one from Alexandria in space group R-3m.", "Another structure of this formula, a measured one (COD 4031227) in space group Pnnm, lies 6 meV per atom below the crystal."]}, "run_times": {"this_property": ["r²SCAN+rVV10 finite-difference Γ-point phonons with their ground state (6 atoms, 48 k-points): 7 s on 16 vCPUs (Intel Xeon).", "r²SCAN DFPT permittivity and Born charges with their ground state (6 atoms, 48 k-points, further k-points of its own for the field's response): 13 s on 4 vCPUs (AMD EPYC).", "Together these used 2.7 vCPU-minutes."]}}